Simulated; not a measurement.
{"formula": "C14H17NO2", "space_group": "P2_1", "property": "refractive index and optical absorption", "method": {"name": "r²SCAN+rVV10 by independent particles, moved to HSE06's gap, without excitons, local fields, phonons or spin–orbit coupling", "program": "dft", "known_error": "In our tests on three crystals of molecules or rare-gas atoms the refractive index was 6 to 9% too high, partly because their relaxed cells are denser than the measured ones."}, "notes": ["The onsets rest on HSE06's gap, which is too narrow in such crystals, and leave out excitons, which lower a real edge and so take back much of that error, or reverse it. In our two tests, that gap lay 0.3 and 0.4 eV above the measured edge of absorption.", "Coordinates of k are in the reciprocal axes of the conventional cell.", "The remaining notes are on the crystal's structure and ground state.", "In a crystal of molecules, the gap in r²SCAN+rVV10 was typically 35 to 45% narrower than by G₀W₀ in our tests."], "structure": {"cell": {"a": 7.388, "b": 8.125, "c": 10.024, "beta": 106.43}, "sites": [["C", "2a", 0.0236, 0, 0.0614], ["C", "2a", 0.0227, 0.5725, 0.7169], ["C", "2a", 0.0774, 0.5824, 0.8614], ["C", "2a", 0.133, 0.9765, 0.3497], ["C", "2a", 0.13, 0.6569, 0.6295], ["C", "2a", 0.1788, 0.9046, 0.129], ["C", "2a", 0.2329, 0.8918, 0.2732], ["C", "2a", 0.2202, 0.9319, 0.7278], ["C", "2a", 0.2543, 0.5363, 0.5749], ["C", "2a", 0.3441, 0.1784, 0.8763], ["C", "2a", 0.3753, 0.0617, 0.766], ["C", "2a", 0.4119, 0.3645, 0.308], ["C", "2a", 0.4267, 0.4882, 0.1975], ["C", "2a", 0.4578, 0.7237, 0.6936], ["H", "2a", 0.0166, 0.51, 0.0512], ["H", "2a", 0.0299, 0.7183, 0.5418], ["H", "2a", 0.1774, 0.9692, 0.4624], ["H", "2a", 0.1993, 0.6562, 0.913], ["H", "2a", 0.183, 0.4903, 0.4716], ["H", "2a", 0.1993, 0.2238, 0.8484], ["H", "2a", 0.2574, 0.8409, 0.0685], ["H", "2a", 0.2988, 0.4338, 0.6487], ["H", "2a", 0.2678, 0.3194, 0.2902], ["H", "2a", 0.3531, 0.8173, 0.3275], ["H", "2a", 0.3226, 0.5857, 0.1894], ["H", "2a", 0.3544, 0.1317, 0.6686], ["H", "2a", 0.3722, 0.1163, 0.9769], ["H", "2a", 0.3938, 0.4285, 0.0953], ["H", "2a", 0.4389, 0.284, 0.8883], ["H", "2a", 0.4565, 0.4226, 0.4106], ["H", "2a", 0.4818, 0.1407, 0.218], ["O", "2a", 0.0542, 0.9661, 0.7165], ["O", "2a", 0.4144, 0.6308, 0.5695], ["N", "2a", 0.2709, 0.7776, 0.7014]], "relaxed_in": "r²SCAN+rVV10", "starting_structure": "a measured one from the Crystallography Open Database"}, "values": {"refractive_index_at_long_wavelengths": 1.68, "electronic_permittivity": 2.82, "refractive_index_at_589_nm": 1.7, "refractive_index_at_589_nm_by_polarisation": {"along b": 1.67, "at 36° from a": 1.71, "at 20° from c": 1.73}, "birefringence_at_long_wavelengths": 0.055, "birefringence_at_589_nm": 0.063, "abbe_number": 36, "onset_of_direct_absorption_at_1_per_μm_eV": 5.59, "onset_above_band_gap_eV": 0.05, "onset_of_direct_absorption_at_10_per_μm_eV": 5.66, "direct_absorption_at_589_nm_per_μm": 0, "efficiency_of_an_ideal_solar_cell_0.5_μm_thick_by_direct_absorption_percent": 0.0}, "ground_state": {"method": "r²SCAN+rVV10", "program": "dft", "energy_above_hull_meV_per_atom": 150, "magnetic_order": "none"}, "notes_on_the_results": {"notes": ["Every transition is moved up by 0.94 eV, which makes the least direct gap 5.59 eV, as in HSE06. The band gap in HSE06 is 5.55 eV, and without phonons nothing is absorbed between the two.", "The transition across r²SCAN+rVV10's least direct gap, at a point near k = (0.11, 0, −0.33), is weak: its Kane energy 2|p|²/m is 0.23 eV, as a mean over polarisations. The first transition at that point whose mean Kane energy is 1 eV or more lies 0.39 eV higher. But absorption is strong just above that gap, so the transition across the least direct gap doesn't describe the edge.", "The polarisations' onsets lie close together: their spread, from where one reaches 1 per μm to where all do, is 0.01 eV.", "Up to 13 eV, the mean ε₂, smoothed by 0.1 eV, has peaks of 5.1 at 6.3 eV and 1.0 at 8.4 eV.", "The remaining notes are on the crystal's structure and ground state.", "Its volume ends 8% smaller than in the measured structure from which it began. The calculation leaves out thermal and zero-point expansion."]}, "run_times": {"this_property": ["HSE06 single point with band energies (68 atoms, 12 k-points, bands at 7 k-points): 43 s on 16 vCPUs (Intel Xeon).", "r²SCAN+rVV10 single point with independent-particle optics (68 atoms, 30 k-points, 240 bands, k·p interpolation between the k-points): 59 s on 16 vCPUs (Intel Xeon).", "r²SCAN+rVV10 single point with independent-particle optics (68 atoms, 30 k-points, 1 k-point for the optics, 104 empty bands): 58 s on 16 vCPUs (Intel Xeon).", "Together these used 43 vCPU-minutes."]}}